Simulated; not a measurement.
{"formula": "Pd6SbAs2", "space_group": "C2/m", "property": "Bader charges", "method": {"name": "r²SCAN, with Bader's analysis of the density", "program": "our DFT code", "known_error": "In our tests on over 100 crystals, our DFT code's and VASP's mean charges of an element differed by 0.01 e in the median, and by about 0.3 e at most, in perchlorates, where our DFT code's match a calculation with all the electrons."}, "notes": ["Sites are numbered by element in the order of the structure's list, and are given only where an element's atoms differ by 0.05 e or more.", "A Bader charge is not an oxidation state: in a salt it's usually smaller, and in an alloy it also counts how the atoms share the space.", "Our own script averages the atoms' charges, and gives any maximum of the density on a bond between two like atoms of a non-metal or metalloid to those atoms.", "Electrons between the atoms, as in an electride, count as an atom's unless the density has a maximum there.", "The values leave out spin–orbit coupling."], "caution": "The crystal's structure or ground state is in some doubt; see the notes after the results.", "values": {"mean_charges_e": {"Pd": -0.15, "Sb": 0.58, "As": 0.16}, "charges_of_unlike_sites_e": {"Pd1": -0.13, "Pd2": -0.11, "Pd3": -0.2}, "mean_basin_volumes_Å3": {"Pd": 16.3, "Sb": 18.4, "As": 15.7}}, "structure": {"cell": {"a": 10.221, "b": 3.663, "c": 8.062, "beta": 101.75}, "sites": [["Pd", "4i", -0.0176, 0, 0.3266], ["Pd", "4i", 0.3207, 0, 0.7288], ["Pd", "4i", 0.3363, 0, 0.0887], ["Sb", "2a", 0, 0, 0], ["As", "4i", 0.3465, 0, 0.4191]], "relaxed_in": "r²SCAN", "starting_structure": "a calculated one from the Alexandria database"}, "ground_state": {"method": "r²SCAN", "program": "our DFT code", "energy_above_hull_meV_per_atom": 101, "magnetic_order": "none"}, "notes_on_the_results": {"notes": ["The remaining notes are on the crystal's structure and ground state.", "The crystal's relaxation moved far from the starting structure."]}, "run_times": {"this_property": ["Our DFT code, r²SCAN single point with Bader charges (9 atoms, 648 k-points): 30 s on 16 vCPUs (Intel Xeon)."]}}